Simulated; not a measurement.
{"formula": "PtAgAu2", "space_group": "P4/mmm", "property": "electric field gradients and quadrupole couplings", "method": {"name": "r²SCAN", "program": "dft", "known_error": "These runs use's own PAW data, which differ from the ground state's."}, "notes": ["The gradients are for atoms at rest. Vzz is the tensor's principal value of largest size. A coupling is the size of eQVzz/h, for the isotope's tabulated quadrupole moment Q (Stone, IAEA, INDC(NDS)-0833, 2021).", "Spin–orbit coupling is left out, which can move the gradients at and beside Pt and Au. In our tests it moved some heavy elements' by next to nothing, and Bi's in Bi₂Se₃ by over half.", "We haven't compared a gradient at Pt with measurement, so the known error doesn't cover it."], "caution": "Some of these results are doubtful; see the notes after them.", "structure": {"cell": {"a": 4.132, "c": 3.936}, "sites": [["Pt", "1a", 0, 0, 0], ["Ag", "1c", 0.5, 0.5, 0], ["Au", "2e", 0, 0.5, 0.5]], "relaxed_in": "r²SCAN", "starting_structure": "a calculated one from the Alexandria database"}, "values": {"sites": {"Pt": {"Vzz_1e21_V_per_m2": -4.16, "asymmetry": 0.0}, "Ag": {"Vzz_1e21_V_per_m2": 2.05, "asymmetry": 0.0}, "Au": {"Vzz_1e21_V_per_m2": 9.09, "asymmetry": 0.91, "Vzz_axis": "at right angles to c", "isotope": "197Au", "quadrupole_coupling_size_MHz": 120, "highest_NQR_line_MHz": 67.9}}}, "ground_state": {"method": "r²SCAN", "program": "dft", "energy_above_hull_meV_per_atom": 25, "magnetic_order": "none"}, "notes_on_the_results": {"notes": ["By Löwdin's projections in the DFT code, Au's d orbitals hold 9.75 electrons, and dxy + dx²−y² − (dxz + dyz)/2 − dz² is −0.02, with z along the axis of Vzz. These counts move charge from anions to cations, so they compare only between sites with like neighbours, and to about 0.03 electron. A positive imbalance makes Vzz more positive, but uneven p orbitals, which aren't counted, often outweigh it.", "The gradient at Pt is what is left of large parts that cancel.", "The gradient at Au is less sure than the known error says. Those of linear gold(I) were 11 to 38% too small, and those of square-planar gold(III) up to 1.9 mm/s off, most of all where the measured one is near zero.", "At Pt and Ag, a coarser mesh of k-points may change the gradient by up to a quarter, or by 0.04 × 10²¹ V/m² where it is small.", "Where the asymmetry is near 1, Vzz's sign and axis say little."]}, "run_times": {"this_property": ["r²SCAN single point with electric field gradients (4 atoms, 14,440 k-points): 1.8 min on 4 vCPUs (Intel Xeon).", "r²SCAN single point with electric field gradients on a coarser k-mesh as a check (4 atoms, 5,600 k-points): 29 s on 4 vCPUs (Intel Xeon).", "r²SCAN single point (4 atoms, 3,168 k-points): 33 s on 4 vCPUs (Intel Xeon).", "Together these used 11 vCPU-minutes."]}}